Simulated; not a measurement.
{"formula": "Ni3(PO4)2·8H2O", "space_group": "C2/m", "property": "Bader charges", "method": {"name": "r²SCAN+U+rVV10 (U = 2.4 eV on Ni), with Bader's analysis of the density", "program": "our DFT code", "known_error": "In our tests on over 100 crystals, our DFT code's and VASP's mean charges of an element differed by 0.01 e in the median, and by about 0.3 e at most, in perchlorates, where our DFT code's match a calculation with all the electrons."}, "notes": ["Sites are numbered by element in the order of the structure's list, and are given only where an element's atoms differ by 0.05 e or more.", "A Bader charge is not an oxidation state: in a salt it's usually smaller, and in an alloy it also counts how the atoms share the space.", "Our own script averages the atoms' charges, and gives any maximum of the density on a bond between two like atoms of a non-metal or metalloid to those atoms.", "The remaining notes are on the crystal's structure and ground state.", "In our tests on oxides of divalent Mn or Ni, the gap in r²SCAN with a U was mostly too narrow, by up to 1.8 eV.", "r²SCAN+U+rVV10 can choose the wrong magnetic order, or give one to a crystal that really has none."], "structure": {"cell": {"a": 9.88, "b": 12.878, "c": 4.61, "beta": 104.67}, "sites": [["Ni", "2a", 0, 0, 0], ["Ni", "4g", 0, 0.3871, 0], ["H", "8j", 0.0365, 0.2162, 0.2765], ["H", "8j", 0.1248, 0.0824, 0.6389], ["H", "8j", 0.1287, 0.3018, 0.4839], ["H", "8j", 0.1887, 0.1298, 0.9592], ["P", "4i", 0.3141, 0, 0.3841], ["O", "4i", 0.1557, 0, 0.3818], ["O", "4i", 0.3967, 0, 0.7154], ["O", "8j", 0.0985, 0.1166, 0.8102], ["O", "8j", 0.1031, 0.2727, 0.2798], ["O", "8j", 0.1572, 0.3995, 0.7724]], "relaxed_in": "r²SCAN+U+rVV10 (U = 2.4 eV on Ni)", "starting_structure": "a measured one from the Crystallography Open Database"}, "values": {"mean_charges_e": {"Ni": 1.4, "H": 0.64, "P": 3.86, "O": -1.38}, "charges_of_unlike_sites_e": {"O1": -1.51, "O2": -1.52, "O3": -1.26, "O4": -1.24, "O5": -1.52}, "mean_basin_volumes_Å3": {"Ni": 8.8, "H": 1.6, "P": 2.8, "O": 14.1}}, "ground_state": {"method": "r²SCAN+U+rVV10", "program": "our DFT code", "energy_above_hull_meV_per_atom": 0, "magnetic_order": "antiferromagnetic"}, "run_times": {"this_property": ["Our DFT code, r²SCAN+U+rVV10 single point with Bader charges (74 atoms, 80 k-points, spin-polarised): 1.7 min on 16 vCPUs (AMD EPYC)."]}}